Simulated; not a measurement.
{"formula": "Sr3AlSb3", "space_group": "Cmce", "property": "point defect", "of": {"defect": "Er on Sr's site", "site": ["Sr", "8f", 0, 0.1888, 0.1466]}, "method": {"name": "r²SCAN+rVV10 supercell at one k-point, searched from several starting structures in PBEsol, corrected for its size, and set against HSE06's band edges, with the 4f electrons of Er held in the core, as many as Er³⁺ has", "program": "VASP 6.6.1, with our DFT code for the band edges and the permittivity, and pydefect 0.10.1 for the correction", "known_error": "This sort of defect wasn't checked systematically, but donors' levels deeper than 0.1 eV were 0.4 eV from measured ones on average, and anion vacancies' 0.6 eV; any level at which the 4f shell of Er gains or loses an electron is missing, and so is any charge that needs one; formation energies were 0.5 eV off for Schottky and Frenkel pairs, nearly all in halides, and a like calculation of neutral oxygen vacancies was 0.8 eV off."}, "notes": ["The 4f electrons of Er are held in the core, so any band edge, level or trapping that they would bring is left out.", "A DX centre isn't ruled out, since the search has missed that deep state of charge −1 in other such donors. Places off the site weren't searched at a charge of +1, and so small an ion may lie lower at one. Only the nearest neighbours are listed, so longer bonds may be left out.", "The remaining notes are on the crystal's structure and ground state.", "Without spin–orbit coupling, a narrow gap in r²SCAN+rVV10 of a compound of Sb, Te, Hg or Tl can be too wide as well as too narrow.", "With spin–orbit coupling a gap in r²SCAN+rVV10 is usually too narrow, so it needn't be nearer the real one than the gap without."], "caution": "Some of these results are doubtful; see the notes after them.", "structure": {"cell": {"a": 20.421, "b": 6.906, "c": 13.524}, "sites": [["Sr", "8f", 0, 0.1888, 0.1466], ["Sr", "16g", 0.1758, 0.1968, 0.8703], ["Al", "8d", 0.4138, 0, 0], ["Sb", "8f", 0, 0.2125, 0.3929], ["Sb", "16g", 0.1605, 0.2115, 0.6223]], "relaxed_in": "r²SCAN+rVV10", "starting_structure": "a calculated one from the Materials Project"}, "values": {"host_band_gap_eV": 1.02, "stable_charges": [1, 0], "transition_levels": [{"charges": "+1/0", "above_valence_band_eV": 1.0, "below_conduction_band_eV": 0.02, "kind": "shallow donor"}], "formation_energy_with_fermi_level_at_valence_band_top_eV": {"+1": 0.2, "0": 1.2}, "formation_energy_with_fermi_level_in_mid_gap_eV": 0.71, "growth_for_these_energies": {"favours_the_defect": "most", "chemical_potentials_from_elements_at_0_K_eV": {"Er": -2.19, "Sr": -2.01}, "in_equilibrium_with": ["elemental Al", "solid ErSb from the Materials Project"]}}, "ground_state": {"method": "r²SCAN+rVV10", "program": "our DFT code", "energy_above_hull_meV_per_atom": 0, "magnetic_order": "none"}, "notes_on_the_results": {"notes": ["Charges from +1 to −1 were calculated, in a supercell of 56 atoms whose images lie 10.8 Å apart. There, at one k-point, VASP relaxed nine defect structures with PBEsol, and then, with r²SCAN+rVV10, the best at each charge that the defect held. A relaxation stops, often at its first step in the second functional, once it is predicted to gain under 4 meV more in the first or 8 meV in the second, and that gain is counted. One that runs out of steps may have up to 50 meV left. The size correction (after Kumagai and Oba) uses a static permittivity of 15.0 to 16.7 by axis. Of two sites it is on the one that is lowest at a charge of +1, by 0.07 eV in PBEsol. Its other charges were started only there, and on another site its levels may differ.", "Aligned by the mean electrostatic potential, HSE06's valence-band top lies 0.18 eV below r²SCAN+rVV10's, and its conduction-band bottom 0.07 eV above r²SCAN+rVV10's, whose gap is 0.77 eV with the supercell's settings. These values leave out spin–orbit coupling, which narrows the ground state's gap by 0.18 eV. Unless it is said below, a deep level stays put while those edges move, so its depth changes by that edge's shift.", "The level (+1/0) is shallow: no deeper state of its electron was found by a search that began in PBEsol, and a hydrogen-like model with a calculated band mass of 0.46 free-electron masses binds it by roughly 0.025 eV.", "At a charge of +1, it has 6 Sb at 3.15 to 3.43 Å and 2 Al at 3.31 Å, where Sr had 6 Sb at 3.33 to 3.66 Å and 2 Al at 3.41 Å.", "With the Fermi level at the valence-band top, the formation energy is 2.80 eV at a charge of −1. By these runs that charge is never stable, and in a larger cell the defect may not keep it.", "The remaining notes are on the crystal's structure and ground state.", "The ground state's band edges weren't searched for again with spin–orbit coupling, so its gap with that may be too wide."]}, "run_times": {"this_property": ["Our DFT code, r²SCAN single point (28 atoms, 12 k-points): 20 s on 4 vCPUs (Intel Xeon).", "Our DFT code, r²SCAN single point (28 atoms, 48 k-points): 72 s on 16 vCPUs (Intel Xeon).", "Our DFT code, r²SCAN single point with band energies, 3 runs (28 atoms): from 20 s (45 k-points, bands at 4 k-points) to 64 s (45 k-points, bands at 49 k-points) on 16 vCPUs (Intel Xeon), summing to 1.9 min.", "Our DFT code, HSE06 single point (28 atoms, 6 k-points): 78 s on 32 vCPUs (Intel Xeon).", "Our DFT code, r²SCAN DFPT Γ-point phonons, permittivity and Born charges with their ground state (28 atoms, 45 k-points, 128-point k-mesh for the field's response in a reduced basis): 33 min on 32 vCPUs (Intel Xeon).", "pydefect, finite-size charge corrections, 9 runs: 2 to 3 s each on 4 vCPUs (AMD EPYC), summing to 24 s.", "Its runs, timed or not, include those on the perfect crystal, and any on an element, but not those behind its hull of competing phases."]}}